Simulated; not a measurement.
{"formula": "Bi2Te2O7", "space_group": "C2/m", "property": "orbital make-up of the electronic states", "method": {"name": "r²SCAN, with Löwdin's projections of the states", "program": "our DFT code", "known_error": "In our tests on 61 crystals, our DFT code and VASP agreed within 0.05 eV on a centre and 1 point on a share nine times in ten, but another choice of orbitals often changes a share by 10 to 60% of itself, and typically moves a centre by 0.1 eV, or by 0.3 for an early metal's d and 0.7 for a metal's p."}, "notes": ["Our DFT code projects the states on free atoms' orbitals, made orthogonal by Löwdin's method, and our own script averages over energy, so counts and shares are approximate.", "A shell's centre is the mean energy of the middle 80% of its filled states, over all its element's atoms, and its marks are the means around their 10% and 90% points. Its count includes its share of the bonds, so a formally empty shell has one too.", "What a shell has below the lowest energy that is counted, as in the 2s bands of N, O and F, is left out, so its count can be short.", "Energies are from the valence-band top, and states are counted down to −12 eV, or −17 for Bi 6s and Te 5s. A shell may have gaps between its marks, so its centre is a mean and needn't be a level. Weight in a distant band can pull a mark far out, and the centre too.", "The shares of the highest filled and the lowest empty state are means over any states that are degenerate with them. Those within 0.3 eV can differ, since a flatter band nearby can outweigh that state.", "The rest of the states lies in shells that aren't named, such as most elements' outer s, or in no orbital, as between the atoms.", "These states are calculated without spin–orbit coupling, which would split Bi 6p and Te 5p.", "The remaining notes are on the crystal's structure and ground state.", "With spin–orbit coupling a gap in r²SCAN is usually too narrow, so it needn't be nearer the real one than the gap without."], "values": {"filled_shells": {"Bi 6s": {"electrons_per_atom": 1.8, "centre_eV": -8.49, "lower_mark_eV": -10.5, "upper_mark_eV": -1.4}, "Bi 6p": {"electrons_per_atom": 1.4, "centre_eV": -3.66, "lower_mark_eV": -5.6, "upper_mark_eV": -1.4}, "Te 5s": {"electrons_per_atom": 1.4, "centre_eV": -8.28, "lower_mark_eV": -11.1, "upper_mark_eV": -0.9}, "Te 5p": {"electrons_per_atom": 1.9, "centre_eV": -4.45, "lower_mark_eV": -6.5, "upper_mark_eV": -1.3}, "O 2p": {"electrons_per_atom": 5.0, "centre_eV": -2.83, "lower_mark_eV": -6.4, "upper_mark_eV": -1.0}}, "shares_within_0.3_eV_of_the_valence_band_top_percent": {"O 2p": 69, "Te 5s": 13, "Te 5p": 11, "Bi 6s": 2, "Bi 6p": 1, "the rest": 3}, "shares_within_0.3_eV_of_the_conduction_band_bottom_percent": {"Te 5p": 41, "Bi 6p": 29, "O 2p": 11, "Bi 6s": 2, "the rest": 17}, "shares_of_the_highest_filled_state_percent": {"O 2p": 71, "Te 5s": 13, "Te 5p": 10, "Bi 6s": 2, "Bi 6p": 1, "the rest": 3}, "shares_of_the_lowest_empty_state_percent": {"Te 5p": 46, "Bi 6p": 27, "O 2p": 8, "the rest": 19}}, "structure": {"cell": {"a": 8.161, "b": 7.837, "c": 5.853, "beta": 98.38}, "sites": [["Bi", "4g", 0, 0.277, 0], ["Te", "4i", 0.2463, 0, 0.5756], ["O", "2c", 0, 0, 0.5], ["O", "4i", 0.4999, 0, 0.2273], ["O", "8j", 0.2331, 0.1877, 0.7768]], "relaxed_in": "r²SCAN", "starting_structure": "a calculated one from the Alexandria database"}, "ground_state": {"method": "r²SCAN", "program": "our DFT code", "energy_above_hull_meV_per_atom": 52, "magnetic_order": "none"}, "notes_on_the_results": {"notes": ["The remaining notes are on the crystal's structure and ground state.", "The crystal lies 52 meV per atom above another structure of this formula, one from the Materials Project in space group Pbcn.", "Without spin–orbit coupling, a wide gap in r²SCAN of an oxide of Bi is typically within about 10% of the measured edge of absorption."]}, "run_times": {"this_property": ["Our DFT code, r²SCAN single point with density of states (11 atoms, 5×5×5 k-mesh, 10×10×10 k-mesh for the density of states): 18 s on 16 vCPUs (AMD EPYC)."]}}